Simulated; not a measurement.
{"formula": "C7H10Al3FNO12P3", "space_group": "P-1", "property": "point defect", "of": {"defect": "C vacancy", "site": ["C", "2i", 0.0818, 0.2433, 0.3018]}, "method": {"name": "r²SCAN+rVV10 supercell at one k-point, searched from several starting structures in PBEsol, corrected for its size, and set against HSE06's band edges", "program": "VASP 6.6.1, with our DFT code for the band edges and the permittivity, and pydefect 0.10.1 for the correction"}, "notes": ["The remaining notes are on the crystal's structure and ground state.", "The gap in r²SCAN+rVV10 is typically 20 to 30% too narrow, by our tests."], "caution": "Some of these results are doubtful; see the notes after them.", "structure": {"cell": {"a": 9.127, "b": 9.265, "c": 9.326, "alpha": 77.93, "beta": 88.15, "gamma": 87.01}, "sites": [["N", "2i", 0.1557, 0.1174, 0.2872], ["H", "2i", 0.0147, 0.7273, 0.7645], ["H", "2i", 0.0354, 0.0973, 0.1074], ["H", "2i", 0.0495, 0.8417, 0.3757], ["H", "2i", 0.0679, 0.1418, 0.7755], ["H", "2i", 0.0656, 0.425, 0.4084], ["H", "2i", 0.095, 0.0186, 0.6566], ["H", "2i", 0.1834, 0.9656, 0.1517], ["H", "2i", 0.2819, 0.3293, 0.5671], ["H", "2i", 0.3294, 0.9665, 0.345], ["H", "2i", 0.4169, 0.0999, 0.5338], ["Al", "2i", 0.1645, 0.6328, 0.0703], ["Al", "2i", 0.3696, 0.6039, 0.6609], ["Al", "2i", 0.4375, 0.1312, 0.9062], ["C", "2i", 0.0111, 0.0802, 0.7083], ["C", "2i", 0.0818, 0.2433, 0.3018], ["C", "2i", 0.0924, 0.0235, 0.1965], ["C", "2i", 0.127, 0.3241, 0.3993], ["C", "2i", 0.248, 0.2721, 0.4848], ["C", "2i", 0.2761, 0.0675, 0.3658], ["C", "2i", 0.3238, 0.1431, 0.4667], ["P", "2i", 0.189, 0.3909, 0.8957], ["P", "2i", 0.3496, 0.8316, 0.8609], ["P", "2i", 0.3827, 0.6418, 0.321], ["O", "2i", 0.0231, 0.3726, 0.8946], ["O", "2i", 0.1951, 0.7818, 0.9244], ["O", "2i", 0.224, 0.4665, 0.0219], ["O", "2i", 0.2299, 0.4936, 0.7486], ["O", "2i", 0.2452, 0.6561, 0.2286], ["O", "2i", 0.2668, 0.2417, 0.9128], ["O", "2i", 0.3257, 0.6485, 0.4764], ["O", "2i", 0.3488, 0.9985, 0.8131], ["O", "2i", 0.3754, 0.7668, 0.7218], ["O", "2i", 0.46, 0.4904, 0.3219], ["O", "2i", 0.4623, 0.7653, 0.9767], ["O", "2i", 0.4871, 0.7647, 0.2691], ["F", "2i", 0.3957, 0.9993, 0.0807]], "relaxed_in": "r²SCAN+rVV10", "starting_structure": "a measured one from the Crystallography Open Database"}, "values": {"host_band_gap_eV": 5.19, "stable_charges": [0], "further_charges_may_be_stable": true, "transition_levels": [], "formation_energy_with_fermi_level_at_valence_band_top_eV": {"0": 0.43, "-1": 6.08}, "formation_energy_with_fermi_level_in_mid_gap_eV": 0.43, "growth_for_these_energies": {"chemical_potentials_from_elements_at_0_K_eV": {"C": 0.0}, "in_equilibrium_with": ["the phases into which the crystal would decompose, in its place", "elemental C", "solid CH₄ from the Materials Project"]}}, "ground_state": {"method": "r²SCAN+rVV10", "program": "our DFT code", "energy_above_hull_meV_per_atom": 82, "magnetic_order": "none"}, "notes_on_the_results": {"notes": ["Charges from +2 to −2 were calculated, in a supercell of 74 atoms whose images lie 9.1 Å apart. There, at one mean-value k-point, away from Γ, VASP relaxed ten defect structures with PBEsol, and then, with r²SCAN+rVV10, the best at each charge that the defect held. A relaxation stops, often at its first step in the second functional, once it is predicted to gain under 4 meV more in the first or 8 meV in the second, and that gain is counted. One that runs out of steps may have up to 50 meV left. The size correction (after Kumagai and Oba) uses a static permittivity of 4.2 to 4.7 by axis. Of three sites it is on the one that is lowest at a charge of 0, by 0.10 and 0.59 eV in PBEsol. Its other charges were started only there, and on another site its levels may differ. Of the seven sites that C has, only three were calculated.", "Aligned by the mean electrostatic potential, HSE06's valence-band top lies 0.84 eV below r²SCAN+rVV10's, and its conduction-band bottom 0.41 eV above r²SCAN+rVV10's, whose gap is 3.93 eV with the supercell's settings. Unless it is said below, a deep level stays put while those edges move, so its depth changes by that edge's shift.", "The defect seems to be neutral at every Fermi level, with no level in the gap. No negative state was found to be stable in the gap (though the crossing (0/−1) lies only 0.47 eV inside the conduction band).", "At a charge of 0, one H atom nearby moves 1.7 Å towards the site, and then has 1 C at 1.10 Å, while one other H atom moves 1.6 Å, and 3 atoms have between them formed 1 C–H bond of 1.10 Å and 1 C–N bond of 1.45 Å.", "By these energies the crystal can't form from F₂, H₂, N₂ and O₂ at 1000 K and 1 bar (−1.09 eV for F, −0.71 eV for H, −1.03 eV for N and −1.10 eV for O), so, of the growths that its competing phases allow, the one that needs the least of those gases is taken, whether or not it is the best. These energies put the crystal 82 meV per atom above its competing phases of other formulas, so it is taken as level with them, which narrows the chemical potentials' range or fixes them.", "A separate search, for the crystal's doping limits, found this defect lower, with a formation energy at the valence-band top of −2.82 eV at a charge of +2, though perhaps on another site. So a stable charge or a level may be missing or wrong here.", "With the Fermi level at the valence-band top, the formation energy is 12.10 eV at a charge of −2. By these runs that charge is never stable, and in a larger cell the defect may not keep it.", "No growth is in equilibrium with so unstable a crystal. Its own atoms' chemical potentials are on average 0.08 eV higher than those that are used, and one element's may be many times that, which would shift the formation energies, but not the levels.", "Only the nearest neighbours are listed, so longer bonds may be left out. HSE06 often makes so wide a gap too narrow, by a few tenths of an eV or, in the widest, by over 2 eV, so levels may lie further from one edge or both than is given, and one just inside the true gap may be missed. The edges' error also passes into the formation energies of charged states, and of those with a shallow or localised carrier."], "on_the_method": {"known_error": "This sort of defect wasn't checked systematically, but donors' levels deeper than 0.1 eV were 0.4 eV from measured ones on average, and anion vacancies' 0.6 eV; formation energies were 0.5 eV off for Schottky and Frenkel pairs, nearly all in halides, and a like calculation of neutral oxygen vacancies was 0.8 eV off."}}, "run_times": {"this_property": ["Our DFT code, r²SCAN single point, 2 runs (74 atoms): 9 s (18 k-points) and 24 s (60 k-points) on 16 vCPUs (AMD EPYC).", "Our DFT code, r²SCAN single point with band energies, 3 runs (74 atoms): from 19 s (36 k-points, bands at 4 k-points) to 49 s (18 k-points, bands at 69 k-points) on 16 vCPUs (AMD EPYC), summing to 99 s.", "Our DFT code, HSE06 single point with band energies (74 atoms, 8 k-points, bands at 2 k-points): 6.3 min on 32 vCPUs (Intel Xeon).", "Our DFT code, r²SCAN DFPT Γ-point phonons, permittivity and Born charges with their ground state (74 atoms, 18 k-points, further k-points of its own for the field's response): 4.2 min on 16 vCPUs (AMD EPYC).", "pydefect, finite-size charge corrections, 9 runs: 2 to 3 s each on 4 vCPUs, summing to 19 s.", "Its runs, timed or not, include those on the perfect crystal, and any on an element, but not those behind its hull of competing phases."]}}